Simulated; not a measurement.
{"formula": "Al(IO3)3", "space_group": "P6_3", "property": "elastic stiffness", "method": {"name": "r²SCAN, from the stresses under strains of about 1% with the atoms relaxed, at 0 K", "program": "dft", "known_error": "In our tests of r²SCAN on semiconductors and insulators without moments, the bulk modulus was typically 6% from the measured one (167 crystals), and the shear modulus 4%, mostly too high (57)."}, "notes": ["The constants are the independent ones, in Voigt's notation, with x along a and y in the plane of a and b.", "The first three moduli are a polycrystal's, as Hill's means of Reuss's and Voigt's bounds, and they give the sound speeds and the Debye temperature. The hydrostatic bulk modulus is a single crystal's, in the limit of zero pressure. The minimum conductivity is Cahill's estimate of what vibrations alone would carry in the same solid fully disordered, at high temperature, and isn't the crystal's.", "An elastically stable crystal can still have unstable vibrations.", "The values leave out spin–orbit coupling.", "The remaining notes are on the crystal's structure and ground state.", "The gap in r²SCAN is typically 20 to 30% too narrow, by our tests."], "structure": {"cell": {"a": 9.018, "c": 5.25}, "sites": [["Al", "2b", "1/3", "2/3", 0], ["I", "6c", 0.0226, 0.3355, 0.6416], ["O", "6c", 0.0423, 0.2161, 0.8982], ["O", "6c", 0.132, 0.5498, 0.7941], ["O", "6c", 0.1935, 0.7103, 0.2218]], "relaxed_in": "r²SCAN", "starting_structure": "a calculated one from the Materials Project"}, "values": {"bulk_modulus_GPa": 39.9, "shear_modulus_GPa": 24.4, "young_modulus_GPa": 60.8, "poisson_ratio": 0.25, "elastically_stable": true, "elastic_constants_GPa": {"C11": 92.2, "C12": 20.4, "C13": 31.0, "C33": 38.5, "C44": 27.5}, "density_g_per_cm3": 4.95, "hydrostatic_bulk_modulus_GPa": 36.7, "bulk_modulus_bounds_GPa": [36.7, 43.1], "shear_modulus_bounds_GPa": [21.2, 27.5], "universal_anisotropy_index": 1.7, "bulk_over_shear_modulus": 1.64, "young_moduli_along_x_y_z_GPa": [66.9, 66.9, 21.4], "linear_compressibilities_along_x_y_z_per_TPa": [3.11, 3.11, 21.0], "longitudinal_sound_speed_km_per_s": 3.82, "transverse_sound_speed_km_per_s": 2.22, "mean_sound_speed_km_per_s": 2.46, "debye_temperature_K": 303, "minimum_lattice_thermal_conductivity_W_per_m_K": 0.78}, "ground_state": {"method": "r²SCAN", "program": "dft", "energy_above_hull_meV_per_atom": 0, "magnetic_order": "none"}, "notes_on_the_results": {"notes": ["The remaining notes are on the crystal's structure and ground state.", "An estimate puts this formula's other structure higher. It rests on a stored DFT result in the DFT code's r²SCAN+rVV10, shifted by a fit to the scale of the DFT code's r²SCAN. Only the shift depends on a structure that a learned potential relaxed."]}, "run_times": {"this_property": ["r²SCAN relaxation in a fixed cell for the elastic constants, 2 runs (26 atoms, 96 k-points, 6 steps): 79 s to 4.9 min each on 4 vCPUs.", "r²SCAN relaxation in a fixed cell for the elastic constants, 3 runs (26 atoms, 96 k-points): from 27 s (3 steps) to 96 s (6 steps) on 16 vCPUs (AMD EPYC), summing to 3.2 min.", "Together these used 76 vCPU-minutes."]}}